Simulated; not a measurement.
{"formula": "PdS2Cl6", "space_group": "P-1", "property": "relaxed structure and formation energy", "method": {"name": "r²SCAN+rVV10", "program": "dft", "known_error": "On crystals of molecules or chains in our tests, it missed measured formation enthalpies by 0.07 eV per atom and volumes by 3% on average. Its competing phases and elements may have used any of our builds. Put on one zero, their energies agreed within 0.13 meV per atom in nine of ten, but about one magnetic run in fifty ended in another state."}, "notes": ["A learned potential took the relaxation's first steps, and DFT finished it. No distortion of lower symmetry was looked for, except any that an order of spins or orbitals brings, so the crystal may be unstable against one.", "The hull is built from a list of measured and predicted phases of these elements, in the same method. Most of those were relaxed by a learned potential and then loosely by DFT, which in a few left the potential's cell as it was.", "In our tests the cohesive energies of 22 transition metals missed by 0.4 eV per atom on average, and a compound carries its elements' errors in proportion.", "The cohesive energy is relative to free atoms, and not to free molecules.", "A label such as Cl1 counts that element's sites, in the structure's order.", "Another structure of this formula may hold other molecules, as an isomer does, and then isn't a form of the same compound."], "caution": "Some of these results are doubtful; see the notes after them.", "values": {"formation_energy_eV_per_atom": -0.464, "energy_above_hull_meV_per_atom": 4, "cohesive_energy_eV_per_atom": 2.52, "band_gap_eV": 1.68, "gap_is_direct": true, "least_direct_gap_eV": 1.68, "density_g_per_cm3": 2.85, "volume_Å3_per_atom": 24.85, "magnetic_order": "none", "dimensions_of_bonding": 0, "is_polar": false, "nearest_neighbours_Å": {"S–Cl": 2.02, "Pd–S": 2.29, "Pd–Cl": 2.32}, "neighbours": {"Pd": "2 S at 2.29 Å and 2 Cl at 2.32 Å [PdS₂Cl₂ square, angles 81 to 99°]", "S": "2 Cl at 2.02 and 2.04 Å (102° apart) and 1 Pd at 2.29 Å", "Cl1": "1 S at 2.04 Å", "Cl2": "1 S at 2.02 Å", "Cl3": "1 Pd at 2.32 Å"}, "lowest_mixture_of_other_formulas": [{"formula": "PdS2Cl8", "space_group": "P2_1/c", "share_of_atoms": 0.407, "formation_energy_eV_per_atom": -0.474, "structure_is_by_analogy": true}, {"formula": "PdCl3", "space_group": "C2/c", "share_of_atoms": 0.296, "formation_energy_eV_per_atom": -0.661, "structure_is_by_analogy": true}, {"formula": "S2Cl2", "space_group": "Fdd2", "share_of_atoms": 0.296, "formation_energy_eV_per_atom": -0.269, "structure_is_from": "the Materials Project"}], "energy_above_that_mixture_meV_per_atom": 4}, "structure": {"cell": {"a": 4.2, "b": 6.851, "c": 8.141, "alpha": 104.19, "beta": 98.56, "gamma": 92.92}, "sites": [["Pd", "1a", 0, 0, 0], ["S", "2i", 0.3184, 0.2354, 0.2194], ["Cl", "2i", 0.0907, 0.4904, 0.2154], ["Cl", "2i", 0.2529, 0.1934, 0.45], ["Cl", "2i", 0.3058, 0.1473, 0.8395]], "relaxed_in": "r²SCAN+rVV10", "before_relaxation": {"source": "a measured one from the Crystallography Open Database", "space_group": "P-1", "cell": {"a": 4.367, "b": 6.874, "c": 8.229, "alpha": 104.2, "beta": 98.1, "gamma": 94.5}, "sites": [["Pd", "1a", 0, 0, 0], ["S", "2i", 0.3147, 0.2397, 0.2179], ["Cl", "2i", 0.0946, 0.4893, 0.2182], ["Cl", "2i", 0.2553, 0.1941, 0.4451], ["Cl", "2i", 0.3039, 0.1428, 0.8408]]}}, "measured": ["Measured at an unlisted temperature: a = 4.367 Å, b = 6.874 Å, c = 8.229 Å, α = 104.20°, β = 98.10° and γ = 94.50° (Rybakov et al., Zhurnal Neorganicheskoi Khimii 36, 1197, 1991; COD 1534427). The relaxed volume is 5.0% smaller. In the measured cell, the relaxed fractional coordinates put every atom within 0.05 Å of its measured place."], "notes_on_the_results": {"notes": ["The strongest bonds, judged by their lengths, form separate PdS₂Cl₆ groups, and the shortest contact between those is S–Cl at 3.10 Å.", "The formation energy is relative to fcc Pd (ferromagnetic in r²SCAN+rVV10, unlike the real metal; the moments lower that metal by about 10 meV per Pd atom), orthorhombic S₈ and Cl₂ molecules.", "Another structure of this formula, one built by analogy with a form of PdSe₂Cl₆, in space group C2/c, lies 4 meV per atom above the crystal, which counts as a tie, and has nearly the same volume.", "No moments survive from a start with parallel spins.", "The band gap is direct, at a point near k = (−0.02, 0.11, 0.01). The valence bands are as high at Γ, to within 0.01 eV. Here k is in the reciprocal axes of the conventional cell.", "In our tests on crystals of molecules, so narrow a gap in r²SCAN+rVV10 was typically 25 to 40% narrower than HSE06's."]}, "run_times": {"relaxation_and_ground_state": ["r²SCAN+rVV10 single point (9 atoms, 45 k-points, spin-polarised): 13 s on 4 vCPUs (AMD EPYC).", "r²SCAN+rVV10 relaxation, 2 runs (9 atoms): 10 s (180 k-points, 2 steps) and 13 s (45 k-points, 12 steps) on 16 vCPUs (AMD EPYC).", "r²SCAN+rVV10 single point with band energies, 2 runs (9 atoms, 54 k-points): 8 s (bands at 179 k-points) and 9 s (bands at 82 k-points) on 16 vCPUs (AMD EPYC).", "r²SCAN+rVV10 single point with band energies (9 atoms, 54 k-points, bands at 15 k-points): 10 s on 4 vCPUs (AMD EPYC).", "Together these used 12 vCPU-minutes."]}}